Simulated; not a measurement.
{"formula": "Tl2HgUBr6", "space_group": "P1", "property": "relaxed structure and formation energy", "method": {"name": "r²SCAN+U (U = 1 eV on uranium)", "program": "dft", "known_error": "On oxides and halides of Ce and uranium in our tests, it missed measured formation enthalpies by 0.04 eV per atom on average."}, "notes": ["A learned potential took the relaxation's first steps, and DFT finished it. No distortion of lower symmetry was looked for, except any that an order of spins or orbitals brings, so the crystal may be unstable against one.", "The values with spin–orbit coupling rest on a further run, with no atom moved and the spins started along c. All the others leave it out.", "The hull is built from a list of measured and predicted phases of these elements, in the same method. Most of those were relaxed by a learned potential and then loosely by DFT, which in a few left the potential's cell as it was.", "The energies of the metals with a U, and of O₂, F₂ and Cl₂, each have a shift that is fitted to measured formation enthalpies.", "A label such as Tl1 counts that element's sites, in the structure's order.", "Our list of phases has no other structure of this formula, so none was compared.", "The moments on uranium are the spins alone, without the orbital moment, which opposes the spin and is usually as large or larger. The real moments on uranium, and their order, may be quite different, or they may vanish.", "Uranium has no stable isotope, so this crystal is radioactive.", "The formation energy isn't corrected for spin–orbit coupling.", "In our tests on UO₂, CeO₂ and CeF₃, the gap in r²SCAN+U was about 1 to 3 eV too narrow (against the measured gaps in Chen and Kaltsoyannis, J. Phys. Chem. C 126, 11426, 2022; Lukens et al., Chemical Science, 2023; and Itoh et al., Journal of Luminescence, 2009).", "With spin–orbit coupling a gap in r²SCAN+U is usually too narrow, so it needn't be nearer the real one than the gap without.", "r²SCAN+U can choose the wrong magnetic order, or give one to a crystal that really has none."], "caution": "Some of these results are doubtful; see the notes after them.", "structure": {"cell": {"a": 7.351, "b": 8.03, "c": 8.698, "alpha": 66.78, "beta": 65.7, "gamma": 68.49}, "sites": [["Tl", "1a", 0, 0, 0], ["Tl", "1a", 0.4204, 0.4198, 0.5898], ["Hg", "1a", 0.1807, 0.1389, 0.5351], ["U", "1a", 0.656, 0.6169, 0.0408], ["Br", "1a", 0.0566, 0.6614, 0.8497], ["Br", "1a", 0.2494, 0.6004, 0.235], ["Br", "1a", 0.5121, 0.9684, 0.831], ["Br", "1a", 0.6292, 0.7846, 0.2803], ["Br", "1a", 0.7005, 0.4232, 0.8174], ["Br", "1a", 0.8025, 0.2726, 0.2654]], "relaxed_in": "r²SCAN+U (U = 1 eV on uranium)", "before_relaxation": {"source": "a calculated one from the Alexandria database", "space_group": "R3", "cell": {"a": 8.211, "c": 22.808}, "sites": [["Tl", "3a", 0, 0, 0], ["Tl", "3a", 0, 0, 0.4717], ["Hg", "3a", 0, 0, 0.1619], ["U", "3a", 0, 0, 0.657], ["Br", "9b", 0.0408, 0.6233, 0.2504], ["Br", "9b", 0.0665, 0.3769, 0.3934]]}}, "values": {"formation_energy_eV_per_atom": -1.185, "energy_above_hull_meV_per_atom": 69, "band_gap_eV": 1.67, "gap_is_direct": false, "least_direct_gap_eV": 1.69, "density_g_per_cm3": 5.28, "volume_Å3_per_atom": 41.7, "magnetic_order": "ferromagnetic", "kind_of_order_is_decided_in_this_method": false, "net_moment_μB_per_formula_unit": 2.0, "band_gap_with_spin_orbit_eV": 1.55, "dimensions_of_bonding": 3, "is_polar": true, "nearest_neighbours_Å": {"U–Br": 2.78, "Tl–Br": 3.27, "Tl–Hg": 3.53}, "neighbours": {"Tl1 and Tl2": "6 Br at 3.27 to 3.47 Å and 1 Hg at 3.53 to 3.59 Å", "Hg": "2 Tl at 3.53 and 3.59 Å (84° apart)", "U": "6 Br at 2.78 to 2.81 Å [UBr₆ octahedron, angles 86 to 95°]", "Br1, Br2, Br3, Br4, Br5 and Br6": "1 U at 2.78 to 2.81 Å and 2 Tl at 3.27 to 3.47 Å"}, "lowest_mixture_of_other_formulas": [{"formula": "Tl2UBr5", "space_group": "Pnma", "share_of_atoms": 0.8, "formation_energy_eV_per_atom": -1.438, "structure_is_from": "Alexandria"}, {"formula": "HgBr", "space_group": "I4/mmm", "share_of_atoms": 0.2, "formation_energy_eV_per_atom": -0.517, "structure_is_from": "the Materials Project"}], "energy_above_that_mixture_meV_per_atom": 69}, "notes_on_the_results": {"notes": ["The crystal's relaxation moved far from the starting structure.", "The crystal's relaxation began in space group R3 with 10 atoms in the primitive cell, and didn't keep that symmetry.", "Through its 6 Br, Tl1 shares edges with 3 U, and corners with 6 Tl (Tl–Br–Tl 90 to 157°). Through its 6 Br, Tl2 shares a face with 1 U, and corners with 6 Tl (Tl–Br–Tl 90 to 157°) and 3 U. Through its 6 Br, U shares a face with 1 Tl, edges with 3 Tl, and corners with 3 Tl. That count leaves out Hg.", "The formation energy is relative to hcp Tl, solid Hg, uranium's fitted energy and solid Br₂.", "The magnetic order is undecided, since the lowest states are too close to rank with confidence. The spins lie 7.4 Å or more apart and hardly couple, so they would be paramagnetic at all but the lowest temperatures.", "The gap depends on the order: in r²SCAN+U and on the same k-points, another state, with opposed spins and no net moment, has a gap that is 0.08 eV wider.", "Occupations of the f shells' natural orbitals, out of 1 for each spin, with U = 1 eV on uranium: U, majority 1.00 × 2, 0.16, 0.15, 0.07, 0.04 × 2 and minority 0.09 × 2, 0.08, 0.04 × 2, 0.02, 0.00. These 5f orbitals are found without spin–orbit coupling, which would mix them, so the real states are combinations of them.", "The electrons with a U may settle in several states, and this is the lowest that a search found in this cell. The orbitals with a U have less symmetry than the starting structure, and the atoms were free to follow. An order of f orbitals can distort a crystal far more here than it really does.", "The band gap is indirect, from a point near k = (0.53, 0.34, 0.3) to the zone-boundary point k = (0, 0.5, 0.5). Both edges of the gap belong to the majority spin. The least direct gap within one spin lies at a point near k = (−0.34, 0.34, 0.32). Here k is in the reciprocal axes of the conventional cell."]}, "run_times": {"relaxation_and_ground_state": ["The learned potential PET-OMat, first guess at the structure, which DFT may not use (10 atoms): 9 s on 4 vCPUs (AMD EPYC).", "r²SCAN+U single point, with its SCF unconverged (10 atoms, 25 k-points, spin-polarised): 4.8 min on 4 vCPUs (Intel Xeon).", "r²SCAN+U single point, 13 runs (spin-polarised): from 18 s (20 atoms, 12 k-points, light settings) to 88 s (20 atoms, 18 k-points, light settings) on 16 vCPUs, summing to 12 min.", "r²SCAN+U single point, 14 runs (10 atoms): from 35 s (3×3×3 k-mesh, light settings) to 13 min (3×3×3 k-mesh, spin-polarised) on 4 vCPUs (Intel Xeon), summing to 59 min.", "r²SCAN+U search for the lowest filling of the orbitals, 3 runs (10 atoms, spin-polarised, light settings): from 69 s (8 k-points) to 9.4 min (9 k-points) on 4 vCPUs, summing to 12 min.", "r²SCAN+U relaxation, unconverged, 3 runs (spin-polarised, 30 steps): from 8.4 min (10 atoms, 25 k-points) to 38 min (20 atoms, 12 k-points) on 16 vCPUs, summing to 69 min.", "r²SCAN+U relaxation, 6 runs (spin-polarised): from 99 s (10 atoms, 24 k-points, 2 steps) to 6.5 min (20 atoms, 50 k-points, 2 steps) on 16 vCPUs, summing to 22 min.", "r²SCAN+U single point with band energies, 4 runs (10 atoms, spin-polarised): from 18 s (3×3×3 k-mesh, bands at 19 k-points) to 92 s (100 k-points, bands at 15 k-points) on 16 vCPUs, summing to 3.5 min.", "r²SCAN+U+SOC single point with band energies, 2 runs (10 atoms, 3×3×3 k-mesh): 4.4 min (bands at 19 k-points) and 33 min (with a search for the band edges over many further k-points) on 16 vCPUs (Intel Xeon).", "Together these used 43 vCPU-hours."]}}